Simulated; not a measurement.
{"formula": "C4H8CuO6", "space_group": "P-1", "property": "effective masses", "method": {"name": "r²SCAN+rVV10 without spin–orbit coupling or phonons, as the bare bands' conductivity masses, averaged over each edge's carriers at 300 K", "program": "The DFT code and BoltzTraP2 26.3.1", "known_error": "We have no test on magnets or on bands as narrow as its electrons' and holes', whose masses depend strongly on the functional, and whose real carriers often hop as small polarons."}, "notes": ["A carrier's mass is the harmonic mean over directions.", "The distance to the next band is the least at one k-point, among the states within 0.1 eV of the edge.", "The moments are held in their order, which a real crystal may have lost at 300 K. Another order, even of nearly the same energy, can halve or double a heavy mass.", "Values are capped at 50 mₑ. A heavier mass is only rough, and the interpolation's noise can make it far too light.", "The remaining notes are on the crystal's structure and ground state.", "r²SCAN binds monovalent Cu in oxides too weakly against divalent Cu and the metal, by about 0.1 eV for each Cu atom in our test against measurement. So it makes Cu₂O unstable against CuO and Cu, though the real one is stable.", "Without a U, the gap in r²SCAN+rVV10 of a compound with moments on an open d shell can be several times too narrow.", "r²SCAN+rVV10 can choose the wrong magnetic order, or give one to a crystal that really has none."], "caution": "Some of these results are doubtful; see the notes after them.", "values": {"electron_mass_mₑ": "over 50", "electron_masses_by_direction_mₑ": {"at 20° from c": "over 50", "at 26° from the normal to the bc plane": "over 50", "at 20° from b": "over 50"}, "electron_density_of_states_mass_mₑ": 19, "effective_density_of_conduction_states_at_300_K_per_cm3": 2.1e+21, "distance_to_the_next_conduction_band_of_its_spin_eV": 0.0, "hole_mass_mₑ": 35, "hole_masses_by_direction_mₑ": {"along b": 12, "at 22° from a": "over 50", "at 13° from [10−1]": "over 50"}, "hole_density_of_states_mass_mₑ": 19, "effective_density_of_valence_states_at_300_K_per_cm3": 2.2e+21, "distance_to_the_next_valence_band_of_its_spin_eV": 0.0}, "structure": {"cell": {"a": 6.358, "b": 7.565, "c": 7.882, "alpha": 75.02, "beta": 74.31, "gamma": 82.56}, "sites": [["Cu", "2i", 0.0752, 0.3515, 0.4565], ["H", "2i", 0.1704, 0.2919, 1.0246], ["H", "2i", 0.2472, 0.7747, 0.7324], ["H", "2i", 0.2162, -0.0068, 0.3637], ["H", "2i", 0.2686, 0.9803, 0.6402], ["H", "2i", 0.3268, 0.4834, 0.9541], ["H", "2i", 0.4085, 0.1177, 0.3409], ["H", "2i", 0.4355, 0.807, -0.0017], ["H", "2i", 0.4672, 0.1149, 0.8461], ["C", "2i", 0.2013, 0.4241, 0.7506], ["C", "2i", 0.2972, 0.3638, 0.9134], ["C", "2i", 0.3156, 0.6689, 0.2687], ["C", "2i", 0.498, 0.7629, 0.1204], ["O", "2i", 0.0975, 0.5804, 0.727], ["O", "2i", 0.176, 0.7665, 0.3605], ["O", "2i", 0.2252, 0.3134, 0.6512], ["O", "2i", 0.2495, 0.1033, 0.3923], ["O", "2i", 0.3137, 0.8831, 0.7341], ["O", "2i", 0.3099, 0.4988, 0.289]], "relaxed_in": "r²SCAN+rVV10", "starting_structure": "a measured one from the Crystallography Open Database"}, "ground_state": {"method": "r²SCAN+rVV10", "program": "dft", "energy_above_hull_meV_per_atom": 92, "magnetic_order": "antiferromagnetic"}, "notes_on_the_results": {"notes": ["Electrons: 68 mₑ at 20° from c, 110 at 26° from the normal to the bc plane and 330 at 20° from b, with a harmonic mean of 110. Their density-of-states mass, with all bands and valleys, is 19.3 mₑ. At the edge's own wavevector, the next band of its spin lies 0.04 eV higher. Among the states within 0.1 eV of the edge, that vertical distance falls to zero.", "Holes: 12.3 mₑ along b, 340 at 22° from a and 440 at 13° from [10−1], with a harmonic mean of 34.7. Their density-of-states mass, with all bands and valleys, is 19.5 mₑ. At the edge's own wavevector, the next band of its spin lies 0.07 eV lower. Among the states within 0.1 eV of the edge, that vertical distance falls to zero.", "The gap of these bands, 1.72 eV, is well under HSE06's, 4.17, but HSE06 can overstate the gaps of such compounds, so either may be the nearer.", "The magnetic cell is twice as large as the crystal's primitive cell. That folds the bands, so the next band can be the same one, brought from another wavevector."]}, "run_times": {"this_property": ["r²SCAN+rVV10 single point with band energies, 5 runs (76 atoms, 60 k-points, spin-polarised): from 96 s (bands at 50 k-points) to 4.0 min (bands at 320 k-points) on 16 vCPUs, summing to 12 min.", "BoltzTraP2, band interpolation and Boltzmann transport (76 atoms, 12 bands, 105 irreducible k-points): 4 s on 4 vCPUs (AMD EPYC).", "Together these used 3.3 vCPU-hours."]}}